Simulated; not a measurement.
{"formula": "In3AlAs4", "space_group": "P-43m", "property": "phonon-limited carrier mobility", "of": {"carriers": "electrons"}, "method": {"name": "Iterated Boltzmann equation with all phonons and electron–phonon matrix elements in PBEsol at the structure given, dipoles and quadrupoles included, on bands that our own script fitted to HSE06's, without spin–orbit coupling", "program": "ABINIT 10.8.3, and our DFT code for HSE06's bands", "known_error": "It leaves out defects, dopants and two-phonon scattering, and in our tests on ten mobilities it gave 0.7 to 3.2 times the measured value, and typically 1.7 times."}, "notes": ["The mobility is the ordered model's. Order can split the bands' edges, and scattering by disorder is left out, so the disordered alloy's may be several times lower."], "caution": "Some of these results are doubtful; see the notes after them.", "values": {"drift_mobility_300K_cm2_per_V_s": 9800, "weighted_mobility_300K_cm2_per_V_s": 160, "diffusion_coefficient_300K_cm2_per_s": 250, "momentum_relaxation_time_300K_fs": 390, "acoustic_branches_share_of_resistance_to_nearest_5_percent": 5, "conductivity_mass_300K_in_electron_masses": 0.069, "density_of_states_mass_of_all_valleys_300K_in_electron_masses": 0.063, "effective_density_of_states_300K_1e19_per_cm3": 0.04, "modelled_seebeck_coefficient_at_1e18_per_cm3_300K_microvolt_per_K": -130, "modelled_highest_power_factor_300K_microwatt_per_cm_K2": 23, "electronic_permittivity": 10.8, "static_permittivity": 13.5, "highest_phonon_energy_meV": 42}, "structure": {"cell": {"a": 5.972}, "sites": [["In", "3c", 0, 0.5, 0.5], ["Al", "1a", 0, 0, 0], ["As", "4e", 0.2391, 0.2391, 0.2391]], "relaxed_in": "r²SCAN+rVV10", "starting_structure": "an ordered model of a disordered alloy, made by putting other elements into a structure from the Materials Project or the Crystallography Open Database and relaxing it with the learned potential PET-OMat"}, "ground_state": {"method": "r²SCAN+rVV10", "program": "our DFT code", "energy_above_hull_meV_per_atom": 8, "magnetic_order": "none"}, "notes_on_the_results": {"notes": ["The electrons lie in one valley at Γ.", "The permittivities are PBEsol's, with its gap widened by 0.82 eV, as much as HSE06 widens it between PBEsol's edges. 1/ε∞ − 1/ε₀, together with the polar phonons' energy, sets how strongly those of long wavelength scatter. At shorter wavelengths the scattering keeps more of PBEsol's own screening.", "The Seebeck coefficient and the power factor are from a model with these carriers alone, in which the conductivity is a power of the energy, fitted to the Boltzmann equation's solution. The power factor is the highest within the doping that the model covers, at about 7 × 10¹⁷ per cm³. The model leaves out scattering by dopants, screening by their carriers, and phonon drag. In our tests on 19 samples of seven crystals, within the doping that it covers, the model gave 0.3 to 1.4 times the measured Seebeck coefficients, and typically 0.8 times. It gave 1.2 to 6 times four measured power factors.", "With PBEsol's own bands (conductivity mass 0.027 mₑ) and electronic permittivity (13.7), the mobility would be about 5.3 times as high. With a third as many wavevectors for the carriers, the mobility is 4% higher.", "PBEsol's direct gap at the edge is only 0.22 eV, so it mixes the valence and conduction states too much, which tends to make the mobility too high.", "The remaining notes are on the crystal's structure and ground state.", "At its size, the gap in r²SCAN+rVV10 is typically 20 to 40% too narrow, by our tests, and can be under half the real one."]}, "run_times": {"this_property": ["ABINIT, PBEsol search for band valleys with its ground state (8 atoms): 2.6 min on 32 vCPUs (Intel Xeon).", "ABINIT, PBEsol DFPT electron–phonon coupling with its ground state and iterative Boltzmann mobilities (8 atoms, 3×3×3 q-mesh, k-meshes up to 114×114×114 near the band edge): 47 min on 60 vCPUs (Intel Xeon)."]}}